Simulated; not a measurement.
{"formula": "C4H16B2N2", "space_group": "P-1", "property": "Bader charges", "method": {"name": "r²SCAN+rVV10, with Bader's analysis of the density", "program": "our DFT code", "known_error": "In our tests on over 100 crystals, our DFT code's and VASP's mean charges of an element differed by 0.01 e in the median, and by about 0.3 e at most, in perchlorates, where our DFT code's match a calculation with all the electrons."}, "notes": ["Sites are numbered by element in the order of the structure's list, and are given only where an element's atoms differ by 0.05 e or more.", "A Bader charge is not an oxidation state: in a salt it's usually smaller, and in an alloy it also counts how the atoms share the space.", "Our own script averages the atoms' charges, and gives any maximum of the density on a bond between two like atoms of a non-metal or metalloid to those atoms.", "The remaining notes are on the crystal's structure and ground state.", "In a crystal of molecules, the gap in r²SCAN+rVV10 was typically 35 to 45% narrower than by G₀W₀ in our tests."], "values": {"mean_charges_e": {"C": 0.31, "H": -0.14, "B": 2.03, "N": -1.53}, "charges_of_unlike_sites_e": {"H1": -0.65, "H2": 0.03, "H3": -0.65, "H4": 0.03, "H5": 0.03, "H6": 0.02, "H7": 0.04, "H8": 0.05}, "mean_basin_volumes_Å3": {"C": 8.8, "H": 7.6, "B": 2.6, "N": 9.8}}, "structure": {"cell": {"a": 5.623, "b": 5.838, "c": 6.137, "alpha": 80.11, "beta": 81.91, "gamma": 66.43}, "sites": [["C", "2i", 0.1759, 0.1672, 0.1723], ["C", "2i", 0.2856, 0.6707, 0.7304], ["H", "2i", 0.1637, 0.7107, 0.316], ["H", "2i", 0.1425, 0.1387, 0.0095], ["H", "2i", 0.2261, 0.1517, 0.6002], ["H", "2i", 0.1776, 0.3552, 0.1622], ["H", "2i", 0.2905, 0.4804, 0.738], ["H", "2i", 0.3171, 0.6991, 0.894], ["H", "2i", 0.3635, 0.0276, 0.2214], ["H", "2i", 0.44, 0.6922, 0.6111], ["B", "2i", 0.0192, 0.1381, 0.5889], ["N", "2i", 0.0318, 0.8572, 0.662]], "relaxed_in": "r²SCAN+rVV10", "starting_structure": "a measured one from the Crystallography Open Database"}, "ground_state": {"method": "r²SCAN+rVV10", "program": "our DFT code", "energy_above_hull_meV_per_atom": 228, "magnetic_order": "none"}, "notes_on_the_results": {"notes": ["The remaining notes are on the crystal's structure and ground state.", "Its volume ends 8% smaller than in the measured structure from which it began. The calculation leaves out thermal and zero-point expansion."]}, "run_times": {"this_property": ["Our DFT code, r²SCAN+rVV10 single point with Bader charges (24 atoms, 216 k-points): 7 s on 16 vCPUs (AMD EPYC)."]}}